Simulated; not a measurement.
{"formula": "Ca2ZnBiSb", "space_group": "Pmmn", "property": "Bader charges", "method": {"name": "r²SCAN+rVV10, with Bader's analysis of the density", "program": "our DFT code", "known_error": "In our tests on over 100 crystals, our DFT code's and VASP's mean charges of an element differed by 0.01 e in the median, and by about 0.3 e at most, in perchlorates, where our DFT code's match a calculation with all the electrons."}, "notes": ["A Bader charge is not an oxidation state: in a salt it's usually smaller, and in an alloy it also counts how the atoms share the space.", "Our own script averages the atoms' charges, and gives any maximum of the density on a bond between two like atoms of a non-metal or metalloid to those atoms.", "The values leave out spin–orbit coupling.", "The remaining notes are on the crystal's structure and ground state.", "Without spin–orbit coupling, the gap in r²SCAN+rVV10 of a compound of Pb, Bi or Po can be far wider than the real one, as it is in PbTe and Bi₂Te₃."], "values": {"mean_charges_e": {"Ca": 1.41, "Zn": 0.01, "Bi": -1.22, "Sb": -1.62}, "mean_basin_volumes_Å3": {"Ca": 15.3, "Zn": 20.3, "Bi": 45.1, "Sb": 47.2}}, "structure": {"origin_choice": 2, "cell": {"a": 4.529, "b": 8.059, "c": 7.843}, "sites": [["Ca", "4e", 0.25, 0.5088, 0.2242], ["Zn", "2a", 0.25, 0.25, 0.5887], ["Bi", "2b", 0.25, 0.75, 0.6039], ["Sb", "2a", 0.25, 0.25, 0.9191]], "relaxed_in": "r²SCAN+rVV10", "starting_structure": "a calculated one from the Alexandria database"}, "ground_state": {"method": "r²SCAN+rVV10", "program": "our DFT code", "energy_above_hull_meV_per_atom": 10, "magnetic_order": "none"}, "run_times": {"this_property": ["Our DFT code, r²SCAN+rVV10 single point with Bader charges (10 atoms, 128 k-points): 26 s on 4 vCPUs (AMD EPYC)."]}}